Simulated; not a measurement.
{"property": "core-level binding energies and their shifts (XPS)", "surface": "bare Cu(111)", "species": "InCl3 (indium trichloride), adsorbed whole. Its In is bonded to 3 Cu of the surface; 3 of its Cl are each bonded to 1 Cu of the surface.", "structure_from": "r²SCAN+rVV10 in our DFT code relaxed it, after a search with a learned potential. It's the lowest structure found in which the adsorbate stays whole, but the search also met a lower product of a reaction. In that functional it lies at -2.32 eV from the clean slab and the free adsorbate.", "series": ["Core levels after adsorption of compounds of In on bare Cu(111), changing the ligands", "Core levels after adsorption of the compounds MCl3 on bare Cu(111), changing the central atom M", "Core levels after adsorption of InCl3 on the close-packed faces of bare metals, changing the metal", "Core levels after adsorption of InCl3 on the metals, nitrides and oxides that meet in selective deposition, changing the surface"], "slab": "The slab was cut from the bulk crystal, with 4 atomic layers. The lowest 2 are held at the bulk's places. Here its cell has 64 Cu, In and 3 Cl in all, on 0.88 nm², which makes 1.14 of the added species per nm².", "definition": "A binding energy is the energy that takes one electron out of that atom's core shell, with the other electrons relaxed and the nuclei held, as in the main line of an X-ray photoelectron spectrum (XPS). It counts from the Fermi level. For a shift from a gas, the clean face's work function is added. A shift is this line less the other, so that a positive one is a higher binding energy. Its initial-state part is the change in the depth of the shell's Kohn–Sham level without a hole, and its final-state part is the rest, which is negative where the hole is better screened. Satellites, multiplets and vibrations are left out.", "method": "Plane-wave PAW DFT in VASP 6.6.1, in r²SCAN, RPBE and PBEsol, all on that one structure, with a cutoff of 450 eV, real-space projectors, Gaussian smearing of 0.15 eV, a shifted 4×4 mesh, and the Coulomb kernel cut off across the vacuum. The PAW files are Cu, In_d and Cl_GW. Each energy is the difference of two self-consistent total energies, with and without the hole (ΔSCF). The hole is spherical and has no spin, and the rest of the core is frozen. The runs have no spin. The electron goes to the Fermi level. Our own classical correction, for a charge and its mirror image with the calculated dipole, takes out the repulsion of the hole's periodic images. Charges are Bader's, from critic2, and count the hole's own. They're only a rough guide to a shift, since a hole makes its atom's basin swell, and the border between two atoms of one element moves easily. So a species' gain of Bader electrons overstates what the hole draws from the slab, most of all where its atom is bonded to the surface. A bond here is a distance within about 0.4 Å of the sum of two covalent radii.", "scale": "The calculation gives only differences, so each functional is made to match one measured line of each element, which no shift depends on: In 3d5/2 at 443.9 eV from the Fermi level in indium (as given by the X-Ray Data Booklet); Cl 2p3/2 at 207.39 eV in HCl gas (as given by Beach, 1985); Cu 2p3/2 at 932.7 eV from the Fermi level in copper (as given by the X-Ray Data Booklet).", "known_errors": "Our lab check was on faces of metals, clean and with atoms or small molecules. r²SCAN missed 19 measured shifts of the substrate's own top atoms by 0.07 eV on average, or 20% of their mean size (RPBE by 0.06 eV and PBEsol by 0.06 eV), and by 0.1 at most, and had the right sign in 15 of the 15 of 0.2 eV or more. It missed 34 binding energies by 0.20 eV on average, or 0.05% (RPBE by 0.26 eV and PBEsol by 0.27 eV), and by 0.7 at most. In a change of those from one species or surface to another it missed by 0.29 eV, or 23% of the changes' mean size. That met our own marks. It had no case like this one, with such a species on this sort of substrate, so these values' errors may be larger. The scale of In is set in a metallic crystal, and carries over to other materials less well. On such scales r²SCAN's binding energies of gases were off from measurements by -0.1 to +0.1 eV for Sn, -1.2 to -0.3 eV for Ti, -1.1 to -0.3 eV for Cr, +0.3 to +0.4 eV for Fe and +0.2 to +0.9 eV for Co (at most 0.3%), and no other element was tested. A distance between such a line and another element's has that error too, and shifts between like compounds should be surer. On the molecules by which we chose the PAW files, r²SCAN's shifts differed on average from those of all-electron PySCF, whose whole core relaxes, by 0.04 eV for In (2%; 3 molecules; 0.08 eV in the final-state part alone), 0.09 eV for Cl (3%; 7 molecules; 0.03 eV in the final-state part alone) and 0.09 eV for Cu (16%; 3 molecules; 0.10 eV in the final-state part alone). In tests on Al, Cu or Ru, a line moved by 0.02 eV on average and 0.07 at most with the holes twice as far apart, at the same coverage (6 holes, in PBEsol); by 0.01 eV on average and 0.02 at most with a finer k-mesh (6 holes, in PBEsol); by 0.04 eV on average and 0.14 at most with a cutoff of 600 eV and exact projectors (6 holes, in r²SCAN). At the top of a tall species the holes' distance moved one by 0.11 eV. No thicker slab of a metal was tested. No shift of a surface species from a free molecule was checked against measurements, and such a one also has the error of the face's vacuum level. The lines are for this coverage, and include the field of the species in the other cells. In three PBEsol tests outside metals, a quarter of the coverage moved a line by 0.14 to 0.37 eV, or 14 to 27% of the species' change to the vacuum level. A line also depends on its structure: bonds 0.02 Å shorter moved one molecule's Hf 4f by 0.22 eV.", "substrate": {"about": "Its own lines are of a hole in a supercell of 64 atoms of the bulk crystal, at the slab's calculated lattice. The scales' crystals have lattices of their own, so even a pure metal's line can differ a little from the one that sets its scale.", "binding_energy_eV": {"Cu 2p3/2": {"r²SCAN": 932.8, "RPBE": 932.81, "PBEsol": 932.81}}, "clean_face's_work_function_eV": {"r²SCAN": 4.85, "RPBE": 4.61, "PBEsol": 4.92}, "work_function_with_the_species_in_r²SCAN_eV": 5.34}, "lines": [{"line": "In 3d5/2", "atom": "In1", "which_is": "In in InCl3, bonded to 3 Cl, and to 3 Cu of the surface", "atoms_like_it_with_itself": 1, "bond_lengths_ang": {"Cl": [2.5, 2.5, 2.5], "surface Cu": [2.63, 2.64, 2.64]}, "height_over_the_clean_face's_outermost_heavy_atom_ang": 2.1, "binding_energy_eV": {"r²SCAN": 444.35, "RPBE": 444.26, "PBEsol": 444.22}, "shifts": [{"from": "free InCl3's In bonded to 3 Cl", "eV": {"r²SCAN": -4.09, "RPBE": -4.18, "PBEsol": -4.01}, "initial-state_part_in_r²SCAN_eV": -0.95, "final-state_part_in_r²SCAN_eV": -3.14}], "in_r²SCAN": {"bader_charge_without_and_with_the_hole_e": [1.17, 1.28], "species'_gain_of_bader_electrons_with_the_hole": 0.89, "correction_for_the_hole's_images_already_included_eV": 0.0}}, {"line": "Cl 2p3/2", "atom": "Cl2", "which_is": "Cl in InCl3, bonded to In, and to Cu of the surface", "atoms_like_it_with_itself": 3, "bond_lengths_ang": {"In": [2.5], "surface Cu": [2.53]}, "height_over_the_clean_face's_outermost_heavy_atom_ang": 2.7, "binding_energy_eV": {"r²SCAN": 197.84, "RPBE": 197.87, "PBEsol": 197.85}, "shifts": [{"from": "free InCl3's Cl bonded to In", "eV": {"r²SCAN": -3.24, "RPBE": -3.36, "PBEsol": -3.19}, "initial-state_part_in_r²SCAN_eV": -0.44, "final-state_part_in_r²SCAN_eV": -2.8}], "in_r²SCAN": {"bader_charge_without_and_with_the_hole_e": [-0.58, -0.01], "species'_gain_of_bader_electrons_with_the_hole": 0.64, "correction_for_the_hole's_images_already_included_eV": -0.03}}, {"line": "Cu 2p3/2", "atom": "Cu3", "which_is": "surface Cu bonded to 9 Cu, and to Cl of the species", "atoms_like_it_with_itself": 3, "bond_lengths_ang": {"Cu": "2.52 to 2.66", "species Cl": [2.53]}, "height_over_the_clean_face's_outermost_heavy_atom_ang": 0.2, "binding_energy_eV": {"r²SCAN": 932.46, "RPBE": 932.45, "PBEsol": 932.45}, "shifts": [{"from": "the substrate's own line", "eV": {"r²SCAN": -0.34, "RPBE": -0.36, "PBEsol": -0.36}, "initial-state_part_in_r²SCAN_eV": -0.43, "final-state_part_in_r²SCAN_eV": 0.09}], "in_r²SCAN": {"bader_charge_without_and_with_the_hole_e": [0.14, 0.64], "correction_for_the_hole's_images_already_included_eV": 0.0}}, {"line": "Cu 2p3/2", "atom": "Cu4", "which_is": "surface Cu bonded to 9 Cu, and to In of the species", "atoms_like_it_with_itself": 3, "bond_lengths_ang": {"Cu": "2.42 to 2.55", "species In": [2.64]}, "height_over_the_clean_face's_outermost_heavy_atom_ang": -0.1, "binding_energy_eV": {"r²SCAN": 932.84, "RPBE": 932.83, "PBEsol": 932.82}, "shifts": [{"from": "the substrate's own line", "eV": {"r²SCAN": 0.04, "RPBE": 0.02, "PBEsol": 0.01}, "initial-state_part_in_r²SCAN_eV": -0.06, "final-state_part_in_r²SCAN_eV": 0.1}], "in_r²SCAN": {"bader_charge_without_and_with_the_hole_e": [-0.06, 0.44], "correction_for_the_hole's_images_already_included_eV": 0.0}}], "agreement_of_the_functionals": {"shifts_whose_sign_they_agree_on": 3, "shifts_whose_sign_they_disagree_on": 0, "other_shifts_within_0.1_eV_of_zero_in_one_or_more": 1, "their_mean_span": "0.10 eV, or 5% of the shifts' mean size"}, "clean_face's_top_atoms'_binding_energies_in_r²SCAN_eV": ["Cu bonded to 9 Cu, 0.0 Å deep: 932.48", "Cu bonded to 12 Cu, 2.0 Å deep: 932.77"], "structure": {"about": "In Å, with z along the outward normal. The atoms with lines are numbered, and the rest of the species and the slab's nearest atoms follow.", "cell_ang": [[10.07, 0.0, 0.0], [-5.035, 8.721, 0.0], [0.0, 0.0, 19.0]], "atoms": ["In1 0.00 0.00 0.00", "Cl2 0.01 2.43 0.59", "Cu3 0.01 2.90 -1.90", "Cu4 1.29 0.73 -2.18", "Cl -2.10 -1.22 0.59", "Cl 2.11 -1.22 0.58", "Cu 2.55 1.45 -4.11", "Cu 0.02 1.47 -4.13", "Cu 1.30 -0.75 -4.13", "Cu 3.80 0.73 -2.08", "Cu 2.54 2.91 -2.07", "Cu 2.53 -1.46 -1.89", "Cu -1.24 5.08 -2.06", "Cu 1.27 5.08 -2.06", "Cu -2.50 -1.46 -1.90", "Cu -1.26 0.73 -2.19", "Cu -2.52 2.90 -2.07", "Cu 0.01 -1.48 -2.18", "Cu -1.22 3.61 -4.06", "Cu 1.26 3.62 -4.06", "Cu 3.78 -0.75 -4.06", "Cu -1.26 -0.75 -4.13"]}, "run_times": ["the ground state of a slab in VASP, in PBEsol and then RPBE and then r²SCAN (68 atoms): 1,811 s on 16 vCPUs (AMD EPYC).", "a core hole of a slab in VASP, in PBEsol and then RPBE and then r²SCAN, 4 runs (68 atoms): 1,355 to 2,040 s each on 16 vCPUs (AMD EPYC, Intel Xeon)."]}